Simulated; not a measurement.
{"material": "amorphous Si₀.₉Ga₀.₁O₁.₆₇N₀.₁₉ on monolayer MoTe₂", "family": "amorphous insulators on monolayer channels", "design": {"channel": "MoTe2", "host": "Si", "guest": "Ga", "share": 0.1, "nitrogen": 0.1}, "what": "band alignment of amorphous Si₀.₉Ga₀.₁O₁.₆₇N₀.₁₉ and monolayer MoTe₂, as the mean of 16 stacks", "method": "A stack is periodic, with one perfect trigonal prismatic sheet of 12 formula units between the two faces of a film of the insulator. The film was melted and quenched alone by the learned potential PET-MAD, with every mass set to 25 u, and four hydrogens on each face, which extra anions balance (two H₂O in an oxide). Restraints kept it within 21 Å, the anions apart, and each hydrogen on an anion near its face. That potential, with D3's dispersion, laid the sheet on the film and set the stack's height. Then r²SCAN+rVV10 relaxed its atoms for up to about eight steps at Γ, and r²SCAN at one other k-point lined up the sheet and the film's middle by the potentials at their atoms. The insulator's edges are medians over 6 cells of the glass alone, which PET-MAD quenched and r²SCAN relaxed. They are from PBE0 with 1/ε∞ of exact exchange, in one snapshot of PET-MAD's zero-point and 300 K vibrations. The sheet is cut from the 2H crystal, as r²SCAN+rVV10 relaxes that. Its edges are the free sheet's in HSE06, each moved as spin–orbit coupling moves r²SCAN's. The code is our DFT code, but for the crystal, the spin–orbit shifts and the glass's ε∞, which are VASP's. The optical permittivity is from r²SCAN in VASP.", "check_against_measurements": {"summary": "This method failed its check, against 20 barriers for holes by photoemission on MoS₂ and WS₂ of one or more layers. A change of insulator was 1.31 eV off (root mean square), where 0.5 was allowed and predicting no change gives 1.28. The values were 1.0 eV off, and the worst, one each of TiO₂ and ZnO, 2.5 eV. Three changes of channel on silica were 0.95 eV off, against 0.57. Six conduction edges by internal photoemission were from 0.4 eV too low to 1.4 eV too high. These figures are from before hydrogen was tethered to the anions in the melt. The channel's gap, which the barrier for electrons subtracts, is unchecked, as are the density, the permittivity and the bonds.", "properties": {}}, "caveats": ["The barriers rest on the dipoles of the film's faces, which the potential and the assumed amount of hydrogen set, and the standard errors leave that out. The potential feels no long-range field, and nothing keeps a film unpolarised. So a stack's barriers are for the film's middle, between faces whose own can differ by 2 eV. An insulator that is grown on a sheet may meet it quite differently, and its screening of the sheet's gap isn't included.", "A stack has a gap if r²SCAN gives it over 0.3 eV at its one k-point. The others are averaged in, and the mean is unsound if they are the majority.", "By our own rule, a cell is partly crystallised if its cations' strongest Bragg peak is over half a perfect crystal's. Glassy ones have 0.15 to 0.4 of it, and some lie between.", "The hybrid's gaps of these glasses can miss those of real films by about 2 eV either way. Silica's is 9.9 eV against a measured 8.9 (Afanas'ev and Stesmans, 2000).", "The quick quench leaves defects in some films, such as molecules of water, or silicon with under four anions."], "against_photoemission": "This very pair wasn't compared. In the check's SiO₂ on multilayer MoTe₂, the insulator's conduction edge over the channel's valence edge is 0.28 eV below one group's measured value. Nitrogen moves the valence edge, and this design may miss by another amount.", "percent_of_stacks_with_a_gap": 75.0, "channel_gap_ev": 1.373, "values": {"electron_barrier_ev": 2.144, "hole_barrier_ev": 4.65, "insulator_gap_ev": 8.167, "density_g_cm3": 2.428, "optical_permittivity": 2.313}, "standard_errors_of_sampling": {"electron_barrier_ev": 0.168, "hole_barrier_ev": 0.274, "insulator_gap_ev": 0.307, "density_g_cm3": 0.038, "optical_permittivity": 0.021}, "standard_deviation_between_stacks_ev": 0.495, "with_the_glass_edges_from": {"r2scan": {"electron_barrier_ev": 0.973, "hole_barrier_ev": 2.334}, "hse06": {"electron_barrier_ev": 1.305, "hole_barrier_ev": 3.124}, "dielectric_dependent_pbe0_at_rest": {"electron_barrier_ev": 2.284, "hole_barrier_ev": 4.713}}, "partly_crystallised_but_counted_with_the_rest": {"stacks": "0 of 16", "cells_of_the_glass": "0 of 6"}, "estimate_for_four_sheets": {"how": "No such stack was calculated. Four free sheets' edges are placed by the potentials at their outermost sheet's atoms, in the monolayer's line-up. They are from a 6×6 k-mesh, which can widen the gap by about 0.1 eV.", "electron_barrier_ev": 2.164, "hole_barrier_ev": 4.643, "channel_gap_ev": 1.36}, "definitions": "The barrier for holes is the channel's valence edge less the insulator's, and that for electrons is the insulator's conduction edge less the channel's. By our own rule, the glass's valence edge passes over one filled level for every 20 anions, which in oxides usually puts it 0.2 to 0.7 eV under the highest, and with nitrogen can put it further. Its conduction edge passes over up to as many empty levels that are spread over fewer than ten atoms.", "run_times": ["r²SCAN and HSE06 on the channel in our DFT code, 2 runs (3 to 12 atoms): 17 to 235 s each on 16 vCPUs (AMD EPYC, Intel Xeon).", "melt, quench and vibrations of the glass with PET-MAD, 6 runs (117 atoms): 2,548 to 3,934 s each on 4 vCPUs (AMD EPYC).", "r²SCAN relaxation of the glass in our DFT code, 6 runs (117 atoms): 154 to 211 s each on 16 vCPUs (AMD EPYC).", "levels of the glass in our DFT code, once with HSE06 and twice with dielectric-dependent PBE0, 6 runs (117 atoms): 202 to 371 s each on 16 vCPUs (AMD EPYC).", "melt and quench of the film with PET-MAD, 16 runs (174 atoms): 1,606 to 3,369 s each on 4 vCPUs (AMD EPYC, Intel Xeon).", "relaxation of the sheet on the film with PET-MAD and D3, 16 runs (210 atoms): 471 to 1,171 s each on 4 vCPUs (AMD EPYC, Intel Xeon).", "r²SCAN+rVV10 relaxation of the stack in our DFT code, 16 runs (210 atoms): 83 to 332 s each on 16 vCPUs (AMD EPYC)."]}